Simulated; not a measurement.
{"subject": "A step of wet etching: the Si–O bond of Si(OH)₃–OH, attacked in water by F⁻, with 3 further water molecules", "context": "The molecule can be a dissolved product of etching. The etchant is met in ammonium fluoride and buffered HF. Clusters and etchants are crossed systematically, so this needn't be a workable etch, and one step's rate isn't a film's etch rate.", "cluster_smiles": "O[Si:1](O)(O)[OH:2]", "etchant_smiles": "[F-:3]", "numbered_atoms": "1 is the centre, 2 leaves it, and 3 or an atom like it attacks. Protons on N, O, S and halogens are free to move, so the names are of the starting forms.", "total_charge": -1, "method": {"search": "A learned potential (OrbMol-v2), with a correction for the solvent that we fitted to DFT, searched at random for the complexes, intermediates and saddles, with protons passing directly or by way of the other molecules. It kept only paths on which the named etchant breaks the named bond, though a water may bind the centre too, and which leave the cluster's other bonds whole. So an attack by another of the molecules, on another bond or on a capping group may be faster. Most of that search ran on a quicker network that we taught to copy the potential, which then refined the lowest. All structures are closed shells, so no path by way of radicals, or of the solid's own electrons and holes, was searched.", "structures_and_vibrations": "B3LYP-D4 in PySCF, in a C-PCM continuum of water with SMD's radii (but at least 2 Å for metals), then converged the lowest candidates, followed each saddle downhill to both its ends by relaxations in short steps, and gave the vibrations, by differences of its forces. Its basis is def2-SVP on H to F, and def2-TZVP on heavier atoms without the main groups' f functions, with diffuse functions on N, chalcogens and halogens. Every structure, vibration and energy here is from DFT or beyond. ", "energies": "Final energies are single points by PySCF, in the def2-TZVPD basis with density fitting, in SMD's continuum of water at 25 °C, with SMD18's radii for Br and I and at least 2 Å for each metal. Elements past Kr have def2's scalar-relativistic core potentials, and there is no other relativity, no spin–orbit coupling and no counterpoise correction. The second continuum is C-PCM, with 1.2 times the van der Waals radii (1.32 Å for H, and at least 2.4 Å for metals) and no surface tensions. The values in a vacuum are on the same structures. There most ions with two or more negative charges don't bind their last electrons, which only the basis holds in. CCSD(T) is a composite estimate of its basis limit in a vacuum, with ωB97M-V's solvation energy added: Hartree–Fock in quadruple zeta, MP2's correlation extrapolated from triple and quadruple zeta (both by PySCF), and Psi4's DLPNO-CCSD(T) less its local MP2 in triple zeta, with its normal cut-offs, but for a tight one on pairs and looser ones on triples. The bases are jun-cc-pV(n+d)Z for H, B to F and Al to Cl, cc-pwCVnZ for the d block, and aug-cc-pwCVnZ less its highest diffuse shell for the heavier p block, with core potentials from Cu on. The d block's outer cores and the heavier p block's d shells are correlated, and other cores are frozen. On 14 small reactions of ours, the local approximation was 0.014 eV (0.6% of their mean size) from canonical CCSD(T) on average, and at most 0.04 eV (3%), and bound every complex a little too weakly.", "charges_and_bond_orders": "Charges, Wiberg's bond orders (both in intrinsic atomic orbitals) and frontier levels are ωB97M-V's in SMD. Atoms are numbered by their lines in that point's own structure, and angles are in degrees.", "free_energies": "A free energy adds to each method's energy the zero-point and thermal terms of a rigid rotor and harmonic oscillator, with Grimme's free-rotor entropy for soft modes, at 1 mol/L. Each state is the lowest arrangement that was found for it, with no symmetry number or entropy of conformers, so values are for one bond. Changes of conformer and of hydrogen bonds, the moves of protons away from an intermediate's centre or within the reactants' and products' complexes, and a metal's uptake of water are all taken to be fast.", "barriers_and_rates": "The barrier is the largest rise in free energy along the path, from the separate reactants, their complex, or any intermediate that is reached before that rise's top. B3LYP-D4, with estimated thermal terms, judges which minima off the path are so reached. But where such a minimum seemed deep enough to raise the barrier, and its way in lay within about 30 kJ/mol of that top, ωB97M-V at 25 °C settles it for all methods. Every method's barrier is along the path that is lowest by ωB97M-V, which needn't be its own lowest. Rates are Eyring's, with no tunnelling or recrossing. The continuum is that of pure water at 25 °C at every temperature, which is a rough stand-in for a hot or concentrated bath, and its own entropy is counted in the energy. Bringing molecules together costs a gas's entropy here, so a barrier from the separate reactants probably grows too fast with temperature, by roughly 15 kJ/mol in 100 K, and these rates give no reliable activation energy."}, "known_errors": "These calculations missed their check against measurements, in every method. On 31 measured rates of molecules in water, ωB97M-V's barriers are 13 kJ/mol (17%) off on average, which is over a hundredfold in rate. It orders 49 of 53 clearly different pairs of molecules' rates rightly, but its differences are about as far off as the measured ones are large. Against 19 etch rates of Si, Ge and their compounds, each taken as one site's barrier, it's 27 kJ/mol (30%) off, and orders only 16 of 21 clear pairs rightly, so it doesn't predict selectivities. Its 22 activation energies are 30 kJ/mol (51%) too low on average. No molecule tested an oxidation, fluoride's attack on Si, or any bond of Si or Ge but Si–O, and nothing tested HfO₂, ZrO₂, a low-k film or any III–V compound but AlN. For Si–O bonds, ωB97M-V's barriers are 13 kJ/mol (19%) too high on average for four methylsiloxanes with H₃O⁺ and OH⁻, but 30 (30%) too low against six etch rates of silica. In our own tests, three new searches in place of the one, with an earlier and less thorough way of following them up, moved 102 barriers by 4 kJ/mol (6%) on average, 13 of them by over 10, and by at most 26. Converging and vibrating the structures again in a triple-zeta basis on every atom moved 21 smaller cases' barriers by 1.2 kJ/mol (1.4%) on average, and by at most 4. The forces leave out the grid's response. Adding it, on a finer grid, moved 34 structures' free energies by 0.3 kJ/mol on average (0.4% of a typical barrier), and by at most 3.", "separate_reactants": {"about": "The zero of every level is the cluster alone at 1 mol/L, and the etchant together with its waters at 1 mol/L, each in the continuum.", "cluster": {"centre": "Si2", "centre's_charge": 1.97, "centre's_neighbours": [{"atoms": "Si2–O5", "group": "OH, which leaves", "length_ang": 1.635, "bond_order": 0.75, "charge": -0.92, "hydrogen_bonds_accepted": 0}, {"atoms": "Si2–O1", "group": "OH", "length_ang": 1.635, "bond_order": 0.75, "charge": -0.92, "hydrogen_bonds_accepted": 0, "angle_from_the_leaving_atom": 114}, {"atoms": "Si2–O3", "group": "OH", "length_ang": 1.635, "bond_order": 0.75, "charge": -0.92, "hydrogen_bonds_accepted": 0, "angle_from_the_leaving_atom": 101}, {"atoms": "Si2–O4", "group": "OH", "length_ang": 1.635, "bond_order": 0.75, "charge": -0.92, "hydrogen_bonds_accepted": 0, "angle_from_the_leaving_atom": 114}], "highest_filled_eV": -11.397, "lowest_empty_eV": 0.559}, "etchant_with_its_waters": {"molecules": "F⁻ + 3 H₂O", "highest_filled_eV": -11.043, "imaginary_modes_counted_as_real_per_cm": ["44i"]}}, "mechanism": "associative: the centre takes a new group, and the bond breaks afterwards", "lowest_path_found": [{"point": "the reactants' complex", "molecules": "SiH₄O₄ + F⁻ + 3 H₂O", "free_energy_at_25_C_kJ_per_mol": {"ωB97M-V": 11.5, "PBE0-D3(BJ)": 4.4, "r²SCAN-D4": 0.5, "LC-ωPBE-D3(BJ)": 14.7, "CCSD(T)": 14.4, "ωB97M-V in C-PCM": 3.0}, "energy_without_thermal_terms_by_ωB97M-V_kJ_per_mol": -61.3, "centre": "Si2", "centre's_charge": 1.93, "centre's_neighbours": [{"atoms": "Si2–O5", "group": "OH, which leaves", "length_ang": 1.635, "bond_order": 0.76, "charge": -0.96, "hydrogen_bonds_accepted": 0}, {"atoms": "Si2–O1", "group": "OH", "length_ang": 1.643, "bond_order": 0.73, "charge": -0.93, "hydrogen_bonds_accepted": 0, "angle_from_the_leaving_atom": 109}, {"atoms": "Si2–O3", "group": "OH", "length_ang": 1.632, "bond_order": 0.76, "charge": -0.96, "hydrogen_bonds_accepted": 0, "angle_from_the_leaving_atom": 112}, {"atoms": "Si2–O4", "group": "OH", "length_ang": 1.636, "bond_order": 0.76, "charge": -0.96, "hydrogen_bonds_accepted": 0, "angle_from_the_leaving_atom": 111}]}, {"point": "saddle 1", "what": "Between the two ends of its descents, Si2–F6 forms.", "unstable_mode_per_cm": "157i", "that_mode_mostly_changes": ["Si2–F6"], "free_energy_at_25_C_kJ_per_mol": {"ωB97M-V": 35.4, "PBE0-D3(BJ)": 42.7, "r²SCAN-D4": 32.0, "LC-ωPBE-D3(BJ)": 46.6, "CCSD(T)": 39.5, "ωB97M-V in C-PCM": 35.3}, "energy_without_thermal_terms_by_ωB97M-V_kJ_per_mol": -40.5, "centre": "Si2", "centre's_charge": 1.9, "centre's_neighbours": [{"atoms": "Si2–O5", "group": "OH, which leaves", "length_ang": 1.687, "bond_order": 0.65, "charge": -0.95, "hydrogen_bonds_accepted": 0}, {"atoms": "Si2–O1", "group": "OH", "length_ang": 1.664, "bond_order": 0.71, "charge": -0.93, "hydrogen_bonds_accepted": 0, "angle_from_the_leaving_atom": 98}, {"atoms": "Si2–O3", "group": "OH", "length_ang": 1.645, "bond_order": 0.74, "charge": -0.93, "hydrogen_bonds_accepted": 0, "angle_from_the_leaving_atom": 95}, {"atoms": "Si2–O4", "group": "OH", "length_ang": 1.665, "bond_order": 0.71, "charge": -0.93, "hydrogen_bonds_accepted": 0, "angle_from_the_leaving_atom": 98}, {"atoms": "Si2–F6", "group": "F", "length_ang": 2.145, "bond_order": 0.24, "charge": -0.65, "hydrogen_bonds_accepted": 2, "angle_from_the_leaving_atom": 179}]}, {"point": "intermediate 1", "what": "an adduct", "molecules": "SiH₄O₄F⁻ + 3 H₂O", "free_energy_at_25_C_kJ_per_mol": {"ωB97M-V": 28.5, "PBE0-D3(BJ)": 32.6, "r²SCAN-D4": 26.5, "LC-ωPBE-D3(BJ)": 37.2, "CCSD(T)": 27.4, "ωB97M-V in C-PCM": 22.0}, "energy_without_thermal_terms_by_ωB97M-V_kJ_per_mol": -52.1, "centre": "Si2", "centre's_charge": 1.91, "centre's_neighbours": [{"atoms": "Si2–O5", "group": "OH, which leaves", "length_ang": 1.742, "bond_order": 0.56, "charge": -0.91, "hydrogen_bonds_accepted": 1}, {"atoms": "Si2–O1", "group": "OH", "length_ang": 1.684, "bond_order": 0.69, "charge": -0.93, "hydrogen_bonds_accepted": 0, "angle_from_the_leaving_atom": 92}, {"atoms": "Si2–O3", "group": "OH", "length_ang": 1.692, "bond_order": 0.66, "charge": -0.9, "hydrogen_bonds_accepted": 1, "angle_from_the_leaving_atom": 92}, {"atoms": "Si2–O4", "group": "OH", "length_ang": 1.688, "bond_order": 0.67, "charge": -0.89, "hydrogen_bonds_accepted": 1, "angle_from_the_leaving_atom": 89}, {"atoms": "Si2–F6", "group": "F", "length_ang": 1.768, "bond_order": 0.46, "charge": -0.67, "hydrogen_bonds_accepted": 0, "angle_from_the_leaving_atom": 178}], "imaginary_modes_counted_as_real_per_cm": ["13i"]}, {"point": "saddle 2", "what": "Between the two ends of its descents, Si2–O5 breaks, H12 moves from O4 to O7 and H13 moves from O7 to O5.", "unstable_mode_per_cm": "210i", "that_mode_mostly_changes": ["O7–H13", "Si2–O5", "O5–H13"], "free_energy_at_25_C_kJ_per_mol": {"ωB97M-V": 75.6, "PBE0-D3(BJ)": 72.2, "r²SCAN-D4": 61.9, "LC-ωPBE-D3(BJ)": 82.8, "CCSD(T)": 78.6, "ωB97M-V in C-PCM": 66.3}, "energy_without_thermal_terms_by_ωB97M-V_kJ_per_mol": 1.3, "centre": "Si2", "centre's_charge": 1.93, "centre's_neighbours": [{"atoms": "Si2–O5", "group": "OH₂, which leaves", "length_ang": 2.15, "bond_order": 0.28, "charge": -0.79, "hydrogen_bonds_accepted": 0}, {"atoms": "Si2–O1", "group": "OH", "length_ang": 1.663, "bond_order": 0.71, "charge": -0.93, "hydrogen_bonds_accepted": 0, "angle_from_the_leaving_atom": 83}, {"atoms": "Si2–O3", "group": "OH", "length_ang": 1.645, "bond_order": 0.75, "charge": -0.94, "hydrogen_bonds_accepted": 0, "angle_from_the_leaving_atom": 88}, {"atoms": "Si2–O4", "group": "OH", "length_ang": 1.645, "bond_order": 0.75, "charge": -0.96, "hydrogen_bonds_accepted": 0, "angle_from_the_leaving_atom": 86}, {"atoms": "Si2–F6", "group": "F", "length_ang": 1.667, "bond_order": 0.53, "charge": -0.64, "hydrogen_bonds_accepted": 0, "angle_from_the_leaving_atom": 176}], "other_changing_bonds": [{"atoms": "O5–H13", "length_ang": 1.085, "bond_order": 0.56}, {"atoms": "O7–H13", "length_ang": 1.383, "bond_order": 0.29}]}, {"point": "the products' complex", "molecules": "SiH₂O₃F⁻ + 4 H₂O", "free_energy_at_25_C_kJ_per_mol": {"ωB97M-V": 24.7, "PBE0-D3(BJ)": 18.5, "r²SCAN-D4": 14.3, "LC-ωPBE-D3(BJ)": 32.2, "CCSD(T)": 22.7, "ωB97M-V in C-PCM": 16.4}, "energy_without_thermal_terms_by_ωB97M-V_kJ_per_mol": -44.3, "centre": "Si2", "centre's_charge": 1.92, "centre's_neighbours": [{"atoms": "Si2–O5", "group": "OH₂, which leaves", "length_ang": 3.686, "bond_order": 0, "charge": -0.82, "hydrogen_bonds_accepted": 1}, {"atoms": "Si2–O1", "group": "OH", "length_ang": 1.641, "bond_order": 0.74, "charge": -0.95, "hydrogen_bonds_accepted": 0}, {"atoms": "Si2–O3", "group": "O", "length_ang": 1.581, "bond_order": 0.97, "charge": -1.09, "hydrogen_bonds_accepted": 2}, {"atoms": "Si2–O4", "group": "OH", "length_ang": 1.641, "bond_order": 0.74, "charge": -0.96, "hydrogen_bonds_accepted": 0}, {"atoms": "Si2–F6", "group": "F", "length_ang": 1.645, "bond_order": 0.56, "charge": -0.62, "hydrogen_bonds_accepted": 0}], "imaginary_modes_counted_as_real_per_cm": ["4i"]}], "barrier": {"at_25_C_kJ_per_mol": {"ωB97M-V": 75.6, "PBE0-D3(BJ)": 72.2, "r²SCAN-D4": 61.9, "LC-ωPBE-D3(BJ)": 82.8, "CCSD(T)": 78.6, "ωB97M-V in C-PCM": 66.3}, "range_over_the_methods_kJ_per_mol": 20.9, "that_range_as_percent_of_ωB97M-V's_barrier": 28, "by_ωB97M-V_it_runs": "from the separate reactants to saddle 2", "its_parts_by_ωB97M-V_kJ_per_mol": {"energy_in_a_vacuum": -48.6, "the_continuum": 49.9, "zero_point_energy": 11.5, "thermal_enthalpy": -8.3, "minus_T_times_entropy": 71.1}, "the_same_rise_by_the_structures'_B3LYP-D4_kJ_per_mol": 81.8}, "rates": [{"celsius": 25, "barrier_by_ωB97M-V_kJ_per_mol": 75.6, "log10_of_the_rate_per_second_with_1_mol_per_L_of_etchant": {"ωB97M-V": -0.4, "PBE0-D3(BJ)": 0.1, "r²SCAN-D4": 1.9, "LC-ωPBE-D3(BJ)": -1.7, "CCSD(T)": -1.0, "ωB97M-V in C-PCM": 1.2}, "log10_of_the_dilute_rate_constant_from_the_separate_reactants_by_ωB97M-V_L_per_mol_s": -0.4}, {"celsius": 80, "barrier_by_ωB97M-V_kJ_per_mol": 88.1, "log10_of_the_rate_per_second_with_1_mol_per_L_of_etchant": {"ωB97M-V": -0.2, "PBE0-D3(BJ)": 0.3, "r²SCAN-D4": 1.9, "LC-ωPBE-D3(BJ)": -1.2, "CCSD(T)": -0.6, "ωB97M-V in C-PCM": 1.2}}], "net_reaction": {"about": "That bond's reaction with the neutral reagent, between separate molecules in the continuum with no explicit water, each at 1 mol/L but for water, which is pure. Against eight measured equilibria, ωB97M-V's net reactions are 28 kJ/mol (109%) too favourable for the four in which HF replaces a borate's OH, and 6 (47%) off on average for the rest. Against the NBS tables (Wagman et al., J. Phys. Chem. Ref. Data 11, Suppl. 2, 1982), ωB97M-V in SMD hydrates a lone HF 14 kJ/mol (43%) too weakly, and a water 4 kJ/mol (16%) too strongly, which by itself makes the side with HF too high.", "smiles": "F + O[Si](O)(O)O >> O + O[Si](O)(O)F", "free_energy_at_25_C_kJ_per_mol": {"ωB97M-V": -34.2, "PBE0-D3(BJ)": -32.8, "r²SCAN-D4": -36.2, "LC-ωPBE-D3(BJ)": -33.0, "CCSD(T)": -35.1, "ωB97M-V in C-PCM": -31.8}, "energy_without_thermal_terms_by_ωB97M-V_kJ_per_mol": -40.0}, "other_saddles_or_held_points": {"about": "These are the structures' own B3LYP-D4 energies, with no thermal terms, above the reactants' complex. None is on the paths above.", "list": [{"between": ["the products' complex", "an adduct"], "is_a_saddle": true, "energy_kJ_per_mol": 86.5, "changing_bonds_ang": ["Si–O 2.24", "O–H 1.04", "O–H 1.51"]}, {"between": ["intermediate 1", "an adduct"], "is_a_saddle": true, "energy_kJ_per_mol": 88.5, "changing_bonds_ang": ["O–H 1.05", "O–H 1.48", "O–H 1.20", "O–H 1.23"]}]}, "starts_in_the_search": 9705, "series": ["Si–OH, with OH or OSiH₃ on the centre, in which what changes is the number of OSiH₃ groups on the centre", "Si–OH, with OH or F on the centre, in which what changes is the number of F groups on the centre", "Si(OH)₃ bound to a precursor's leftover group, in which what changes is the group that leaves", "Si–OH, with OH or CH₃ on the centre, in which what changes is the number of CH₃ groups on the centre", "Si(OH)₃–OH with each etchant"], "structures_ang": {"the separate cluster": ["O -0.570 -1.533 0.011", "Si 0.000 -0.001 0.001", "O -1.111 1.107 -0.460", "O 1.263 -0.134 -1.029", "O 0.416 0.558 1.480", "H -1.345 -1.737 0.555", "H -1.536 1.007 -1.324", "H 1.793 0.654 -1.218", "H 1.091 0.079 1.984"], "the reactants' complex": ["O -2.190 -2.687 0.264", "Si -1.190 -1.391 0.123", "O 0.004 -1.921 -0.855", "O -0.636 -0.999 1.611", "O -2.032 -0.153 -0.536", "F 1.523 1.819 -0.281", "O 0.291 1.488 1.952", "O 2.312 -0.581 -0.764", "O -0.633 1.813 -1.686", "H -3.008 -2.575 0.771", "H 0.881 -1.447 -0.815", "H -0.295 -0.074 1.766", "H -1.524 0.583 -0.981", "H 0.934 1.549 2.673", "H 0.813 1.655 1.112", "H 2.862 -0.863 -0.018", "H 2.048 0.365 -0.557", "H 0.233 1.839 -1.182", "H -0.393 1.581 -2.596"], "saddle 1": ["O -0.118 -1.537 2.019", "Si -0.698 -1.551 0.460", "O 0.365 -1.459 -0.793", "O -2.267 -1.044 0.232", "O -0.958 -3.211 0.311", "F -0.385 0.562 0.663", "O 1.753 0.820 -1.758", "O 2.111 1.348 0.986", "O -0.783 2.050 -1.483", "H 0.061 -0.642 2.343", "H 0.786 -0.607 -1.035", "H -2.366 -0.085 0.330", "H -1.590 -3.581 0.941", "H 0.930 1.344 -1.868", "H 2.076 1.093 -0.872", "H 1.153 1.096 0.959", "H 2.121 2.281 1.245", "H -1.462 1.619 -2.023", "H -0.729 1.504 -0.658"], "intermediate 1": ["O 2.207 0.104 1.976", "Si 1.395 -0.174 0.527", "O 1.390 1.056 -0.634", "O 0.674 -1.661 0.183", "O -0.113 0.367 1.210", "F 2.897 -0.787 -0.176", "O -1.938 -2.249 -0.551", "O -0.896 1.956 -1.931", "O -2.453 0.481 -0.081", "H 3.153 -0.093 1.922", "H 2.159 1.026 -1.222", "H 1.278 -2.270 -0.266", "H -1.604 0.446 0.446", "H -1.003 -2.090 -0.286", "H -0.032 1.211 1.675", "H -0.064 1.664 -1.492", "H -2.338 -1.362 -0.437", "H -1.590 1.531 -1.385", "H -3.120 0.844 0.520"], "saddle 2": ["O 2.179 1.785 1.476", "Si 1.299 1.613 0.075", "O 1.777 0.504 -1.043", "O -0.208 2.265 -0.027", "O 0.355 0.018 1.164", "F 2.072 2.894 -0.661", "O -1.977 0.352 0.485", "O 0.704 -1.986 -1.324", "O -1.986 -1.621 -1.214", "H 1.916 1.155 2.162", "H 1.378 -0.399 -1.061", "H -0.983 1.667 0.169", "H -0.707 0.057 0.944", "H -2.609 0.394 1.217", "H -2.071 -0.878 -0.527", "H -0.286 -1.913 -1.265", "H 0.659 -0.874 0.937", "H -2.463 -2.376 -0.838", "H 0.950 -2.656 -0.668"], "the products' complex": ["O 1.555 1.741 0.250", "Si 0.960 0.458 -0.582", "O -0.464 -0.067 -0.140", "O 2.182 -0.637 -0.561", "O -2.211 1.522 0.967", "F 0.881 0.969 -2.144", "O -1.130 -2.571 -0.435", "O -0.345 3.493 1.129", "O 1.428 -3.206 -1.084", "H 0.902 2.410 0.578", "H -2.448 1.136 1.823", "H 1.952 -1.581 -0.754", "H -1.553 0.873 0.553", "H -1.740 -2.624 -1.186", "H -0.912 -1.588 -0.335", "H -1.096 2.844 1.159", "H -0.199 3.757 2.050", "H 0.467 -3.096 -0.857", "H 1.773 -3.833 -0.430"]}, "run_times": ["search by a learned potential (OrbMol-v2) plus a model of solvation, 2 runs (10 to 19 atoms): 170 to 1,348 s each on 16 vCPUs (AMD EPYC, Intel Xeon).", "convergence of saddles, with the descents to their ends, by B3LYP-D4 in C-PCM water, in PySCF, 4 runs (19 atoms): 292 to 508 s each on 8 vCPUs (AMD EPYC).", "relaxation of the lowest candidates by B3LYP-D4 in C-PCM water, in PySCF, 3 runs (19 atoms): 168 to 432 s each on 8 vCPUs (AMD EPYC, Intel Xeon).", "vibrations by B3LYP-D4 in C-PCM water, in PySCF, 5 runs (19 atoms): 221 to 395 s each on 16 vCPUs (AMD EPYC).", "search by a learned potential (OrbMol-v2) plus a model of solvation, 4 runs (2 to 9 atoms): 10 to 208 s each on 4 vCPUs (AMD EPYC).", "relaxation of the lowest candidates by B3LYP-D4 in C-PCM water, in PySCF, 5 runs (2 to 10 atoms): 12 to 149 s each on 4 vCPUs (AMD EPYC, Intel Xeon).", "vibrations by B3LYP-D4 in C-PCM water, in PySCF, 5 runs (2 to 10 atoms): 7 to 75 s each on 4 vCPUs (AMD EPYC, Intel Xeon).", "def2-TZVPD single points in PySCF, in four functionals in SMD water, and in ωB97M-V also in C-PCM and a vacuum, 10 runs (2 to 19 atoms): 11 to 432 s each on 4 vCPUs (AMD EPYC, Intel Xeon)."]}